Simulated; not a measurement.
{"formula": "K2CmCl5", "space_group": "Pnma", "property": "relaxed structure and formation energy", "method": {"name": "r²SCAN+rVV10", "program": "dft", "known_error": "On compounds of Pa to Cm in our tests, with or without rVV10, it missed over 50 measured formation enthalpies by 0.07 to 0.08 eV per atom and 147 volumes by 2.2% on average."}, "notes": ["DFT took every step of the relaxation. No distortion of lower symmetry was looked for, except any that an order of spins or orbitals brings, so the crystal may be unstable against one.", "The values with spin–orbit coupling rest on a further run, with no atom moved and the spins started along c. All the others leave it out. With Pa to Cm we haven't tested the coupling's effect on the formation energy against measurement, and it can differ much between functionals and between programs.", "The hull is built from a list of measured and predicted phases of these elements, in the same method. Most of those were relaxed by a learned potential and then loosely by DFT, which in a few left the potential's cell as it was.", "In our tests the cohesive energies of Th to Cm missed by up to 1 eV per atom.", "The density takes Cm's mass number as 247.", "A label such as Cl1 counts that element's sites, in the structure's order.", "The formation energy is relative to bcc K, antiferromagnetic distorted double hcp Cm and Cl₂ molecules.", "Our list of phases has no other structure of this formula, so none was compared.", "Nearly all the compounds of Cm from which the hull is built are copies of like elements' compounds, so a missing competing phase is likelier than usual.", "Curium has no stable isotope, so this crystal is radioactive.", "The gap of a halide in r²SCAN+rVV10 is typically 25 to 35% too narrow, by our tests.", "With spin–orbit coupling a gap in r²SCAN+rVV10 is usually too narrow, so it needn't be nearer the real one than the gap without.", "r²SCAN+rVV10 can choose the wrong magnetic order, or give one to a crystal that really has none."], "caution": "Some of these results are doubtful; see the notes after them.", "values": {"formation_energy_eV_per_atom": -2.519, "energy_above_hull_meV_per_atom": 0, "cohesive_energy_eV_per_atom": 4.09, "band_gap_eV": 4.14, "gap_is_direct": true, "least_direct_gap_eV": 4.14, "density_g_per_cm3": 3.93, "volume_Å3_per_atom": 26.53, "magnetic_order": "antiferromagnetic", "kind_of_order_is_decided_in_this_method": true, "net_moment_μB_per_formula_unit": 0.0, "formation_energy_with_spin_orbit_eV_per_atom": -2.507, "band_gap_with_spin_orbit_eV": 3.65, "dimensions_of_bonding": 3, "is_polar": false, "nearest_neighbours_Å": {"Cm–Cl": 2.73, "K–Cl": 3.11}, "neighbours": {"K": "9 Cl (8 at 3.11 to 3.30 and 1 at 3.79 Å)", "Cm": "7 Cl at 2.73 to 2.83 Å", "Cl1": "1 Cm at 2.76 Å and 4 K (2 at 3.11 and 2 at 3.14 Å)", "Cl2": "1 Cm at 2.73 Å and 4 K (2 at 3.21 and 2 at 3.27 Å)", "Cl3": "1 Cm at 2.75 Å and 4 K (2 at 3.12 and 2 at 3.16 Å)", "Cl4": "2 Cm at 2.79 and 2.83 Å (106° apart) and 3 K (1 at 3.29, 1 at 3.30 and 1 at 3.79 Å)"}, "lowest_mixture_of_other_formulas": [{"formula": "K3CmCl6", "space_group": "P2_1/c", "share_of_atoms": 0.625, "formation_energy_eV_per_atom": -2.439, "structure_is_by_analogy": true}, {"formula": "KCmCl4", "space_group": "P-1", "share_of_atoms": 0.375, "formation_energy_eV_per_atom": -2.528, "structure_is_by_analogy": true}], "energy_above_that_mixture_meV_per_atom": -46}, "structure": {"cell": {"a": 12.493, "b": 8.647, "c": 7.86}, "sites": [["K", "8d", 0.1713, 0.006, 0.0565], ["Cm", "4c", 0.0064, 0.25, 0.5783], ["Cl", "4c", 0.0068, 0.25, 0.9293], ["Cl", "4c", 0.1829, 0.25, 0.373], ["Cl", "4c", 0.2928, 0.25, 0.8376], ["Cl", "8d", 0.0767, 0.5444, 0.6688]], "relaxed_in": "r²SCAN+rVV10", "before_relaxation": {"source": "a guess, made by putting other elements into another crystal's structure, with its cell estimated from like compounds, by learned potentials and a fit to DFT's volumes", "space_group": "Pnma", "cell": {"a": 12.713, "b": 8.681, "c": 7.961}, "sites": [["K", "8d", 0.1718, 0.0041, 0.0542], ["Cm", "4c", 0.0052, 0.25, 0.5742], ["Cl", "4c", 0.0105, 0.25, 0.9154], ["Cl", "4c", 0.1778, 0.25, 0.3791], ["Cl", "4c", 0.2999, 0.25, 0.8422], ["Cl", "8d", 0.0744, 0.5425, 0.6629]]}}, "notes_on_the_results": {"notes": ["The lowest orders that were compared lie within 1 meV per magnetic atom of each other, so in this method the crystal would order only below about 10 K, if at all, unless other pairs of spins couple more strongly.", "Through its 7 Cl, Cm shares edges with 2 Cm. That count leaves out K.", "The relaxed crystal is itself among the listed phases, one built by analogy with a form of K₂SmCl₅.", "The band gap is direct, at the zone-boundary point k = (0, 0.5, 0.5). The valence bands are as high at a point near k = (0.22, 0.5, 0.5), to within 0.01 eV. The conduction bands are as low at the zone-boundary point k = (0, 0, 0.5), to within 0.01 eV. Here k is in the reciprocal axes of the conventional cell.", "Its band edges weren't searched for again with spin–orbit coupling, so its gap with that may be too wide."]}, "run_times": {"relaxation_and_ground_state": ["r²SCAN+rVV10 single point, 14 runs (spin-polarised): from 40 s (32 atoms, 8 k-points, light settings) to 2.5 min (32 atoms, 48 k-points) on 16 vCPUs (Intel Xeon), summing to 20 min.", "r²SCAN+rVV10 relaxation (32 atoms, 18 k-points, spin-polarised, 6 steps): 4.4 min on 16 vCPUs (Intel Xeon).", "r²SCAN+rVV10 single point with band energies, 4 runs (32 atoms, spin-polarised): from 2.2 min (48 k-points, bands at 10 k-points) to 6.6 min (48 k-points, bands at 48 k-points) on 16 vCPUs, summing to 17 min.", "r²SCAN+rVV10+SOC single point with band energies (32 atoms, 8 k-points, bands at 14 k-points): 10 min on 16 vCPUs (Intel Xeon).", "Together these used 14 vCPU-hours."]}}